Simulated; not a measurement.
{"formula": "NiPdPtGa", "space_group": "F-43m", "property": "magnetic ordering temperature, exchange couplings and magnons", "method": {"name": "r²SCAN linear response, with a classical Monte Carlo", "program": "The DFT code and UppASD 6.0.2"}, "notes": ["The spins are turned slightly, with all the electrons free to relax, and the energy is mapped on E = −Σ J e·e over pairs of unit vectors, so a positive J favours parallel spins.", "The model leaves out anisotropy, which can hold a collinear order against a small gain.", "The Curie–Weiss temperature is much rougher than an ordering temperature, and can have the wrong sign where couplings compete.", "A coupling's neighbours are the number of such pairs that an atom of its first site has, on average.", "The values leave out spin–orbit coupling."], "caution": "Some of these results are doubtful; see the notes after them.", "structure": {"cell": {"a": 6.015}, "sites": [["Ni", "4a", 0, 0, 0], ["Pd", "4c", 0.25, 0.25, 0.25], ["Pt", "4d", 0.75, 0.75, 0.75], ["Ga", "4b", 0.5, 0.5, 0.5]], "relaxed_in": "r²SCAN", "starting_structure": "a calculated one from the Alexandria database"}, "values": {"neel_temperature_K": null, "mean_field_temperature_K": null, "curie_weiss_temperature_K": 21, "model_keeps_the_order": false, "magnon_bandwidth_meV": null, "mean_spins_with_what_they_induce_μB": {"Ni": 0.57}, "chief_couplings": [{"pair": "Ni–Ni", "distance_Å": 4.25, "neighbours": 6, "spins": "parallel", "J_meV": 2.06}, {"pair": "Ni–Ni", "distance_Å": 4.25, "neighbours": 6, "spins": "opposed", "J_meV": 1.22}, {"pair": "Ni–Ni", "distance_Å": 6.02, "neighbours": 6, "spins": "opposed", "J_meV": -0.93}, {"pair": "Ni–Ni", "distance_Å": 7.37, "neighbours": 18, "spins": "67% opposed", "J_meV": 0.21}, {"pair": "Ni–Ni", "distance_Å": 7.37, "neighbours": 6, "spins": "parallel", "J_meV": -0.2}, {"pair": "Ni–Ni", "distance_Å": 8.51, "neighbours": 6, "spins": "parallel", "J_meV": -0.31}, {"pair": "Ni–Ni", "distance_Å": 8.51, "neighbours": 6, "spins": "parallel", "J_meV": -0.07}, {"pair": "Ni–Ni", "distance_Å": 9.51, "neighbours": 12, "spins": "opposed", "J_meV": 0.17}, {"pair": "Ni–Ni", "distance_Å": 9.51, "neighbours": 12, "spins": "parallel", "J_meV": 0.07}, {"pair": "Ni–Ni", "distance_Å": 10.42, "neighbours": 6, "spins": "opposed", "J_meV": -0.84}, {"pair": "Ni–Ni", "distance_Å": 10.42, "neighbours": 2, "spins": "opposed", "J_meV": -0.59}, {"pair": "Ni–Ni", "distance_Å": 14.11, "neighbours": 6, "spins": "parallel", "J_meV": -0.24}, {"pair": "Ni–Ni", "distance_Å": 14.11, "neighbours": 12, "spins": "opposed", "J_meV": -0.07}, {"pair": "Ni–Ni", "distance_Å": 14.11, "neighbours": 6, "spins": "parallel", "J_meV": 0.06}]}, "ground_state": {"method": "r²SCAN", "program": "dft", "energy_above_hull_meV_per_atom": 69, "magnetic_order": "antiferromagnetic"}, "notes_on_the_results": {"notes": ["In this calculation it is a metal.", "All of one atom's couplings add up to: Ni +11.4 meV. In such a sum each counts as positive where it favours this order. The model fades them out between 12 and 24 Å, and each sum is of the faded ones, though the chief couplings are given whole. Pairs that the crystal's symmetry relates have different couplings in this order, which no Heisenberg model on a rigid lattice would give. One cause may be that the order strains the cell, so that the pairs' lengths differ from those listed by up to 0.02 Å. The couplings are therefore averaged, and then add up to: Ni +9.04 meV. In the model, parallel spins lie 1.8 meV per spin above this order, with the structure held.", "Cooled in UppASD, the model ends in a spiral or canted state, 3.2 meV per spin below this order. That gain is 41.2% of the cooled state's energy. In that state the Ni–Ni pairs at 4.25 Å that are opposed in this order have a mean cosine of +0.59, and the Ni–Ni pairs at 6.02 Å that are opposed in this order have a mean cosine of +0.44. That is for the averaged couplings. With those that were calculated, a small turn lowers this order's energy markedly, so a canted state or another order may lie lower.", "In a classical Monte Carlo (UppASD) the cooled state orders at 40 K, against 59 K in mean field. Since that state isn't the collinear order that was calculated, neither of its temperatures is given as a value. Couplings from small turns may not hold so far from the calculated order, so they suggest only that turning some spins would lower it. Moments this small change their size as they turn, which the model leaves out, so the temperatures may be wrong by a factor of two or more.", "The response is on a k-mesh of 864 points, with a smearing of 0.1 eV.", "A metal's distant couplings converge slowly. In our test on 142 metals of up to 16 atoms, by the force theorem, a k-mesh 1.5 times as fine, with the couplings faded out by 36 Å, changed the mean-field temperature by a median 1%. It changed those stiffnesses and magnon speeds that we would give as values by a median 3%, and one in ten by over 14%, and it reversed the order's stability against small turns in 9 of the metals.", "The remaining notes are on the crystal's structure and ground state.", "DFT often gives a metal weak moments that the real one lacks, so this one's may not be real."]}, "run_times": {"this_property": ["r²SCAN single point (8 atoms, 196 k-points, spin-polarised, light settings): 12 s on 4 vCPUs (Intel Xeon).", "r²SCAN single point with exchange couplings (8 atoms, 864 k-points, spin-polarised): 19 min on 8 vCPUs (Intel Xeon).", "UppASD, classical Heisenberg Monte Carlo temperature scan with the model's ground state (2 spins and 1,054 couplings per cell, supercells of some thousands of spins): 14 min on 2 vCPUs (Intel Xeon).", "Together these used 3.0 vCPU-hours."]}}